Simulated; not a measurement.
{"formula": "HgBeSe2", "space_group": "I-42d", "property": "lattice thermal conductivity", "of": {"temperature_K": 300}, "method": {"name": "the phonons' Boltzmann equation with three-phonon, four-phonon and isotope scattering, and wave-like tunnelling between branches, on forces from r²SCAN", "program": "The DFT code, phono3py 4.13 and FourPhonon 1.3, with our own scripts for the force constants", "known_error": "In our test of r²SCAN near 300 K on 44 crystals that are bonded in three dimensions, it lay typically 13% above single crystals' measured values and 50% above polycrystals', and one in ten was off by a factor of 2."}, "notes": ["Hg and Be are ordered here on sites with like surroundings, over which a real sample may mix them at random. The conductivity is the ordered model's. Scattering by disorder is left out, so the disordered alloy's may be several times lower, above all where it mixes unlike masses.", "The conductivity is a mean over directions, for the perfect lattice as it is at 0 K, whether or not that survives to this temperature.", "The force constants were fitted to the forces in 140 randomly displaced supercells, with Born charges found by perturbation theory with r²SCAN.", "The strongest bonds set the cubic forces' share, which says little of a loosely held atom.", "The carriers' medians are weighted by the heat that each mode carries, and that of the free path needn't be the product of the other two. These medians follow whichever modes still carry the heat, so more scattering can raise them.", "Branches are counted from the lowest at each wavevector.", "The phonons' mesh has 1,210 wavevectors, and a listed mode's share of the heat is that of all its equivalent wavevectors together. The modes nearest Γ also stand for the longer waves that the mesh misses, so their shares, and those of the lowest frequencies, depend on the mesh. The four-phonon rates are sampled at random, so the lifetime and share of a mode that is scattered mostly that way can be far off.", "Tunnelling between branches is in the conductivity, and is left out of the shares of the heat and of the medians.", "The grains' walls are taken to scatter every phonon. The values by axis within one grain have the bulk crystal's tunnelling.", "Wavevectors q are in the reciprocal axes of the conventional cell.", "The values leave out spin–orbit coupling.", "The remaining notes are on the crystal's structure and ground state.", "The gap in r²SCAN is typically 20 to 30% too narrow, by our tests."], "values": {"conductivity_W_per_m_K": 1.5, "conductivity_by_axis_W_per_m_K": {"a": 1.5, "b": 1.5, "c": 1.4}, "isotopically_pure_conductivity_W_per_m_K": 1.5, "conductivity_in_100_nm_grains_W_per_m_K": 0.91, "conductivity_by_axis_within_one_100_nm_grain_W_per_m_K": {"a": 0.98, "b": 0.98, "c": 0.79}, "frequency_below_which_heat_is_carried_in_100_nm_grains_cm-1": {"50%": 44, "90%": 156}, "percent_of_heat_by_the_lowest_three_branches_in_100_nm_grains": 46, "lattice_thermal_diffusivity_mm2_per_s": 0.9, "isochoric_heat_capacity_MJ_per_m3_K": 1.66, "heat_carriers": {"median_free_path_nm": 64, "median_speed_km_per_s": 1.7, "median_lifetime_ps": 25, "percent_of_heat_capacity_that_carries_half_the_heat": 0.25}, "frequency_below_which_heat_is_carried_cm-1": {"50%": 22, "90%": 119}, "percent_of_heat_by_frequency_cm-1": {"0 to 20": 42, "20 to 40": 25, "40 to 60": 16, "60 to 80": 2, "80 to 100": 3, "100 to 120": 3, "120 to 140": 3, "140 to 160": 2, "160 to 180": 2, "over 180": 3}, "percent_of_heat_by_branch": {"1": 21, "2": 25, "3": 20, "4": 4, "5": 6, "6": 5, "7 to 24": 17}, "modes_that_carry_the_most_heat": [{"branch": 2, "at": "q = (1/11, 0, 0)", "equivalent_wavevectors": 4, "frequency_cm-1": 11, "speed_km_per_s": 2.0, "lifetime_ps": 210, "percent_of_heat": 8.3}, {"branch": 3, "at": "q = (1/11, 0, 0)", "equivalent_wavevectors": 4, "frequency_cm-1": 19, "speed_km_per_s": 3.6, "lifetime_ps": 57, "percent_of_heat": 7.0}, {"branch": 3, "at": "q = (0, 0, 1/5)", "equivalent_wavevectors": 2, "frequency_cm-1": 20, "speed_km_per_s": 3.0, "lifetime_ps": 100, "percent_of_heat": 5.5}, {"branch": 1, "at": "q = (1/11, 1/11, 0)", "equivalent_wavevectors": 4, "frequency_cm-1": 12, "speed_km_per_s": 1.6, "lifetime_ps": 200, "percent_of_heat": 4.4}, {"branch": 1, "at": "q = (1/11, 0, 1/5)", "equivalent_wavevectors": 8, "frequency_cm-1": 13, "speed_km_per_s": 1.4, "lifetime_ps": 100, "percent_of_heat": 4.0}, {"branch": 3, "at": "q = (1/11, 0, 1/5)", "equivalent_wavevectors": 8, "frequency_cm-1": 29, "speed_km_per_s": 2.9, "lifetime_ps": 25, "percent_of_heat": 3.8}, {"branch": 1, "at": "q = (1/11, 0, 0)", "equivalent_wavevectors": 4, "frequency_cm-1": 11, "speed_km_per_s": 2.0, "lifetime_ps": 100, "percent_of_heat": 3.7}, {"branch": 2, "at": "q = (1/11, 1/11, 1/5)", "equivalent_wavevectors": 8, "frequency_cm-1": 17, "speed_km_per_s": 1.6, "lifetime_ps": 78, "percent_of_heat": 3.3}], "heat_capacity_weighted_anharmonic_linewidth_percent_of_frequency": 3.2, "cubic_forces_at_classical_thermal_displacements_percent_of_harmonic": 22, "four_phonon_percent_of_heat_carrying_phonons_scattering": 26, "tunnelling_percent_of_conductivity": 8}, "structure": {"cell": {"a": 5.743, "c": 10.849}, "sites": [["Hg", "4a", 0, 0, 0], ["Be", "4b", 0, 0, 0.5], ["Se", "8d", 0.3128, 0.25, 0.125]], "relaxed_in": "r²SCAN", "starting_structure": "a calculated one from the Alexandria database"}, "ground_state": {"method": "r²SCAN", "program": "dft", "energy_above_hull_meV_per_atom": 30, "magnetic_order": "none"}, "notes_on_the_results": {"notes": ["The conductivity would be 41% higher without four-phonon scattering, and unchanged in the relaxation-time approximation.", "Our own correction for the longest sound waves, which phono3py's mesh samples poorly, gives 18% of the conductivity.", "Tunnelling isn't calculated again for the mean values without four-phonon scattering, with one isotope of each element and in grains, but is held at 0.13 W/(m K).", "By the fitted force constants, the lowest optical mode at Γ is 37 cm⁻¹, moving the atoms mostly perpendicular to c, with 82% of its kinetic energy on Hg and 18% on Se; and the lowest mode of the waves that double the cell, at q = (1/2, 0, 1/2), is 29 cm⁻¹, moving the atoms mostly along c, with 90% of its kinetic energy on Hg and 10% on Se. Under 40 cm⁻¹ the fit can be off by tens of cm⁻¹, and can hide a weak instability.", "A separate calculation of its harmonic spectrum, by frozen waves, found no imaginary mode at its own wavevectors."]}, "run_times": {"this_property": ["Drawing of randomly displaced supercells: 1 s on 4 vCPUs (AMD EPYC).", "r²SCAN single point, 54 runs: from 9 s (24 atoms, 32 k-points) to 22 s (40 atoms, 12 k-points) on 16 vCPUs (AMD EPYC), summing to 13 min.", "r²SCAN single point, 90 runs: from 13 s (24 atoms, 9 k-points) to 50 s (32 atoms, 12 k-points) on 4 vCPUs (AMD EPYC), summing to 42 min.", "r²SCAN DFPT permittivity and Born charges with their ground state (8 atoms, 147 k-points, further k-points of its own for the field's response): 33 s on 16 vCPUs (AMD EPYC).", "phono3py and FourPhonon, phonon Boltzmann transport with three-phonon scattering and randomly sampled four-phonon processes, after a fit of force constants to given forces (8 atoms, 1,210 three-phonon q-points): 2.3 min on 16 vCPUs (AMD EPYC).", "Together these used 7.1 vCPU-hours."]}}